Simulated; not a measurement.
{"formula": "Y6Ag5Bi", "space_group": "Immm", "property": "electric field gradients and quadrupole couplings", "method": {"name": "r²SCAN", "program": "dft", "known_error": "In our tests on 74 crystals, 83 quadrupole couplings of various elements lay typically 10% from the measured ones, and within 25% four times in five, though small ones can be far off."}, "notes": ["The gradients are for atoms at rest. Vzz is the tensor's principal value of largest size. A coupling is the size of eQVzz/h, for the isotope's tabulated quadrupole moment Q (Stone, IAEA, INDC(NDS)-0833, 2021, and for Bi arXiv:2503.19488). A site's number counts its element's sites in the structure's order. The gradients are calculated with harder PAW data than usual, which can change the gradients at elements other than Bi by about a tenth.", "Spin–orbit coupling is left out, which can move the gradients at and beside Bi. In our tests it moved some heavy elements' by next to nothing, and Bi's in Bi₂Se₃ by over half."], "caution": "Some of these results are doubtful; see the notes after them.", "structure": {"cell": {"a": 5.166, "b": 7.317, "c": 15.716}, "sites": [["Y", "4g", 0, 0.2399, 0], ["Y", "8l", 0, 0.2545, 0.3292], ["Ag", "2b", 0, 0.5, 0.5], ["Ag", "4i", 0, 0, 0.1661], ["Ag", "4j", 0.5, 0, 0.3256], ["Bi", "2c", 0.5, 0.5, 0]], "relaxed_in": "r²SCAN", "starting_structure": "a calculated one from the Alexandria database"}, "values": {"sites": {"Y1": {"Vzz_1e21_V_per_m2": -1.65, "asymmetry": 0.82}, "Y2": {"Vzz_1e21_V_per_m2": 2.01, "asymmetry": 0.13}, "Ag1": {"Vzz_1e21_V_per_m2": 7.86, "asymmetry": 0.25}, "Ag2": {"Vzz_1e21_V_per_m2": -1.36, "asymmetry": 0.03}, "Ag3": {"Vzz_1e21_V_per_m2": -2.6, "asymmetry": 0.95}, "Bi": {"Vzz_1e21_V_per_m2": -7.84, "asymmetry": 0.25, "Vzz_axis": "along a", "isotope": "209Bi", "quadrupole_coupling_size_MHz": 80.0, "highest_NQR_line_MHz": 13.3}}}, "ground_state": {"method": "r²SCAN", "program": "dft", "energy_above_hull_meV_per_atom": 58, "magnetic_order": "none"}, "notes_on_the_results": {"notes": ["By Löwdin's projections, Bi's p orbital along the axis of Vzz holds 1.34 electrons, and the two across it 1.31 each on average. These counts move charge from anions to cations, so they compare only between sites with like neighbours, and to about 0.03 electron. In our tests an imbalance of under 0.2 electron followed the gradient poorly.", "At Y1, Y2, Ag1, Ag2 and Ag3, a coarser mesh of k-points may change the gradient by up to a quarter, or by 0.04 × 10²¹ V/m² where it is small.", "Where the asymmetry is near 1, Vzz's sign and axis say little."]}, "run_times": {"this_property": ["r²SCAN single point with electric field gradients, 2 runs (12 atoms, 800 eV cutoff): 21 s (320 k-points) and 37 s (648 k-points) on 16 vCPUs (AMD EPYC).", "r²SCAN single point (12 atoms, 320 k-points): 17 s on 16 vCPUs (AMD EPYC).", "Together these used 20 vCPU-minutes."]}}